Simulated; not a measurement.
{"property": "hyperfine couplings of a paramagnetic defect, as ESR and ENDOR would see them", "host": "β-Si₃N₄", "formula": "Si3N4", "defect": "an interstitial H next to an interstitial H", "symbol": "H_i–H_i", "charge": -1, "spin_S": "1/2", "method": "Every coupling is calculated by DFT, and not measured, in the plane-wave PAW program VASP 6.6.1 (a patched build), with the tensors as in Szász, Hornos, Marsman and Gali (Phys. Rev. B 88, 075202). Each is under its method's name: the screened hybrid HSE06; DD-PBE0, an unscreened hybrid with a share of 1/ε∞ = 0.248 of exact exchange (with ε∞ from r²SCAN in our DFT code); the meta-GGA r²SCAN; or the GGA PBEsol. With less exact exchange a trapped carrier tends to spread further. The cell has 168 sites, on r²SCAN's lattice from our DFT code, with the Γ point alone, a cutoff of 400 eV and the PAW files H, N and Si_GW. The starting structure and the spin came from an earlier search over sites, shapes and spins, in r²SCAN and HSE06 in our DFT code. HSE06 relaxed it at that spin, aiming at forces under 0.05 eV/Å. Each method was then made self-consistent at that one structure and spin, from HSE06's orbitals. The contact term includes VASP's perturbative term for the core's polarisation at N, which VASP finds with a GGA's potential in every method. It leaves out the frozen core's polarisation at Si. The calculation is scalar-relativistic, with no spin–orbit coupling, and so has no g shift and no orbital term. It has no vibrations either. Nuclear spins, moments and abundances are from EasySpin's table, after Stone (IAEA INDC(NDS)-0658 and 0650).", "lab_check": "For nuclei other than transition-metal guests' own, the method passed its check against 73 measured couplings of 45 centres: HSE06's median error in a coupling's size was 7%, with 65 within 30%. DD-PBE0's was 7%, r²SCAN's 10% and PBEsol's 19%. HSE06's median error in 16 measured quadrupole couplings' sizes was 8%, and 58 of 71 centres had the point group of their source's model. Signs weren't checked, and many of the measured values were read from abstracts or from others' tables. Another 8 measured centres have no finished calculation.", "known_error": "In tests in HSE06 on a few centres, the largest coupling of the atom with the most spin changed by up to 7% in a cell twice as large (5 centres, in SiC, AlN, Si₃N₄ and HfO₂), by up to 3% with a higher cutoff and finer grids (9 centres), and by under 1% when relaxed further (10). In the first two of those tests, weaker couplings changed by up to 11% and 6%. All of those were at the Γ point. For five more centres in smaller cells of InGaZnO₄, In₂O₃ and ZnO, three of them at a mean-value point, the higher cutoff and finer grids changed none by over 4%. In narrower gaps the spin reaches further, and the errors are larger: for Se⁺ in Si, in PBEsol, 512 sites on a mesh changed the nearest Si's coupling by about 20%, and a weaker one by over a factor of two. Each PAW file was tested on a few small radicals or free ions, against all-electron X2C in PySCF in the same functional, with the coupling's operator by our own code. Each isotope below has VASP's error in a for the worst test with s-like spin, and for the worst with pure p or d spin, whose a comes from polarisation alone, where there was such a test. Those errors are percentages of the all-electron HSE06 value, and a positive one lies on the side away from zero. With p or d spin, much of r²SCAN's and PBEsol's difference from HSE06 in a is this error in the core's treatment, so b and the atoms' spins compare the functionals more fairly. The field gradients weren't tested in that way. Quadrupole couplings of B, Zn, Ga, Ge and In may be somewhat off. Searching 61 defects again, with three times the random moves, found a lower state at 7 of their 183 stable charges (4%).", "definitions": "Couplings are for H = S·A·I, with the state's whole spin S, and include the sign of the isotope's magnetic moment. The isotropic part a is the contact term. The axial part b is half of the dipolar principal value of largest size, so an axial tensor has a + 2b along its axis and a − b across it. At g = 2, 28.0 MHz splits a line by 1 mT. Vzz is the electric field gradient's principal value of largest size, and η is |Vxx − Vyy|/|Vzz|. In the methods other than HSE06, b and Vzz are from the principal values whose axes lie nearest to HSE06's. An atom's spin is the net spin, in electrons, of all the space that is nearer to it than to any other atom, so a vacancy's is shared among its neighbours. The parts by angular momentum are those within its PAW sphere, which misses much of a diffuse orbital and can take in some of a neighbour's. Places are in Å from the defect's middle. They and the axes are in the Cartesian frame of the primitive cell below. A small v is a vacancy.", "notes": ["In the search this charge was never the lowest, at any Fermi level in the gap, so it would be seen only out of equilibrium, as after light or irradiation.", "A list of an atom's neighbours stops at twelve, so more can lie within its range of lengths."], "structure_in_HSE06": {"in_words": "One H lies between the sites, with 1 H at 0.74 Å, 6 N at 2.52 to 2.66 Å and 5 Si at 2.71 to 2.93 Å. One H lies between the sites, with 1 H at 0.74 Å, 6 N at 2.52 to 2.66 Å and 5 Si at 2.71 to 2.92 Å. Those two atoms are 0.74 Å apart.", "atoms_as_element_x_y_z_spin": ["H 0.00 0.00 0.37 0.00", "H 0.00 0.00 -0.37 0.00", "Si 0.14 -2.69 -1.27 0.24", "Si 0.14 -2.69 1.28 0.24"]}, "spin_on_all_atoms_by_element": {"HSE06": {"H": 0.0, "N": 0.36, "Si": 0.64}, "DD-PBE0": {"H": 0.0, "N": 0.36, "Si": 0.64}, "r²SCAN": {"H": 0.0, "N": 0.36, "Si": 0.64}, "PBEsol": {"H": 0.0, "N": 0.37, "Si": 0.63}}, "isotopes": {"¹H": {"I": "1/2", "γ/2π_MHz/T": 42.577, "natural_abundance_percent": 99.9885, "tests_on_radicals": {"with s-like spin": {"all_electron_a_in_HSE06_MHz": 1440, "VASP's_error_percent": {"HSE06": 0, "r²SCAN": 1, "PBEsol": 0}}}}, "²⁹Si": {"I": "1/2", "γ/2π_MHz/T": -8.465, "natural_abundance_percent": 4.6832, "tests_on_radicals": {"with s-like spin": {"all_electron_a_in_HSE06_MHz": -416, "VASP's_error_percent": {"HSE06": 1, "r²SCAN": -5, "PBEsol": 2}}, "with pure p spin": {"all_electron_a_in_HSE06_MHz": -145, "VASP's_error_percent": {"HSE06": 3, "r²SCAN": -15, "PBEsol": 8}}, "VASP's_error_in_b_in_HSE06_percent": -1}}, "¹⁴N": {"I": "1", "γ/2π_MHz/T": 3.078, "Q_barn": 0.02044, "natural_abundance_percent": 99.632, "tests_on_radicals": {"with s-like spin": {"all_electron_a_in_HSE06_MHz": 127, "VASP's_error_percent": {"HSE06": 2, "r²SCAN": 13, "PBEsol": 5}}, "with pure p spin": {"all_electron_a_in_HSE06_MHz": 26.2, "VASP's_error_percent": {"HSE06": 6, "r²SCAN": 67, "PBEsol": 22}}, "VASP's_error_in_b_in_HSE06_percent": 3}}}, "about_the_shells": "No symmetry was imposed on the runs. The approximate point group has those of the crystal's operations that keep the nearby atoms within 0.07 Å (0.2 Å in a flexible network, if its bonds match), and the main spins and their couplings within 15%, in HSE06 or on a mesh if one was run. Spins and tensors are averaged over it, since the supercell and its k-point often have less symmetry than the defect. Where they split like nuclei by more than that, the group found is too low. A shell is the nuclei of one element that lie about as far from the defect's middle and whose principal values match within about 5% of the largest, by symmetry or by chance. Its values are their mean, and its place, neighbours and axis are those of one of them. Only the defect's own atoms, those with the most spin and the most strongly coupled are given, and none that lies nearly as close to the defect's image in the next cell. The values are for one frozen structure, whose spin can be gathered on fewer atoms than ESR finds. A real centre that hops or tunnels between like distortions shows their average, and one on another of the host's sites may differ.", "approximate_point_group": "Cs", "shells": [{"nucleus": "¹H", "count": 2, "role": "the defect's own", "place_Å": "0.00 0.00 0.37", "from_the_nearest_atom_with_the_most_spin_Å": 2.84, "neighbours": "1 H at 0.74 Å", "spin_on_each_atom": {"HSE06": 0.0, "DD-PBE0": 0.0, "r²SCAN": 0.0, "PBEsol": 0.0}, "isotropic_a_MHz": {"HSE06": -0.31, "DD-PBE0": -0.31, "r²SCAN": -0.74, "PBEsol": -0.34}, "axial_b_MHz": {"HSE06": 2.08, "DD-PBE0": 2.09, "r²SCAN": 2.04, "PBEsol": 1.89}, "principal_values_in_HSE06_MHz": [3.85, -2.63, -2.15], "axis_of_b_in_HSE06": "0.07 0.99 0.12"}, {"nucleus": "²⁹Si", "count": 2, "role": "the one with the most spin in HSE06", "place_Å": "0.13 -2.69 -1.27", "neighbours": "4 N at 1.74 to 1.85 Å", "spin_on_each_atom": {"HSE06": 0.244, "DD-PBE0": 0.244, "r²SCAN": 0.241, "PBEsol": 0.219}, "spin_in_its_sphere_in_HSE06": {"s": 0.01, "p": 0.061, "d": 0.038}, "isotropic_a_MHz": {"HSE06": -79.5, "DD-PBE0": -79.5, "r²SCAN": -90.5, "PBEsol": -73.9}, "axial_b_MHz": {"HSE06": -24.1, "DD-PBE0": -24.1, "r²SCAN": -24.2, "PBEsol": -22.3}, "principal_values_in_HSE06_MHz": [-128, -55.5, -55.4], "axis_of_b_in_HSE06": "-0.51 -0.23 0.83"}, {"nucleus": "²⁹Si", "count": 1, "place_Å": "2.51 -1.11 0.01", "from_the_nearest_atom_with_the_most_spin_Å": 3.13, "neighbours": "4 N at 1.70 to 1.74 Å", "spin_on_each_atom": {"HSE06": 0.032, "DD-PBE0": 0.032, "r²SCAN": 0.033, "PBEsol": 0.031}, "spin_in_its_sphere_in_HSE06": {"s": 0.012, "p": 0.017, "d": 0.002}, "isotropic_a_MHz": {"HSE06": -114, "DD-PBE0": -114, "r²SCAN": -121, "PBEsol": -118}, "axial_b_MHz": {"HSE06": -6.43, "DD-PBE0": -6.46, "r²SCAN": -6.51, "PBEsol": -5.76}, "principal_values_in_HSE06_MHz": [-127, -108, -107], "axis_of_b_in_HSE06": "0.66 0.75 0.00"}, {"nucleus": "²⁹Si", "count": 2, "place_Å": "-2.23 -1.47 -2.91", "from_the_nearest_atom_with_the_most_spin_Å": 3.13, "neighbours": "4 N at 1.71 to 1.73 Å", "spin_on_each_atom": {"HSE06": 0.022, "DD-PBE0": 0.022, "r²SCAN": 0.023, "PBEsol": 0.025}, "spin_in_its_sphere_in_HSE06": {"s": 0.009, "p": 0.01, "d": 0.001}, "isotropic_a_MHz": {"HSE06": -87.8, "DD-PBE0": -87.3, "r²SCAN": -93.7, "PBEsol": -104}, "axial_b_MHz": {"HSE06": -3.8, "DD-PBE0": -3.81, "r²SCAN": -3.87, "PBEsol": -3.69}, "principal_values_in_HSE06_MHz": [-95.4, -84.2, -83.8], "axis_of_b_in_HSE06": "0.54 -0.05 0.84"}, {"nucleus": "¹⁴N", "count": 1, "place_Å": "1.21 -2.20 0.01", "from_the_nearest_atom_with_the_most_spin_Å": 1.74, "neighbours": "3 Si at 1.70 to 1.74 Å", "spin_on_each_atom": {"HSE06": 0.089, "DD-PBE0": 0.089, "r²SCAN": 0.09, "PBEsol": 0.082}, "spin_in_its_sphere_in_HSE06": {"s": 0.019, "p": 0.036}, "isotropic_a_MHz": {"HSE06": 63.9, "DD-PBE0": 64.0, "r²SCAN": 67.1, "PBEsol": 56.5}, "core's_part_of_a_in_HSE06_MHz": -1.64, "axial_b_MHz": {"HSE06": 3.07, "DD-PBE0": 3.08, "r²SCAN": 3.18, "PBEsol": 2.8}, "principal_values_in_HSE06_MHz": [70.0, 61.0, 60.6], "axis_of_b_in_HSE06": "0.98 0.18 0.00", "quadrupole_coupling_eQVzz/h_MHz": {"HSE06": -1.86, "DD-PBE0": -1.86, "r²SCAN": -1.83, "PBEsol": -1.77}, "η_in_HSE06": 0.15}, {"nucleus": "¹⁴N", "count": 2, "place_Å": "-1.41 -1.89 -1.47", "from_the_nearest_atom_with_the_most_spin_Å": 1.75, "neighbours": "3 Si at 1.71 to 1.75 Å", "spin_on_each_atom": {"HSE06": 0.058, "DD-PBE0": 0.059, "r²SCAN": 0.058, "PBEsol": 0.055}, "spin_in_its_sphere_in_HSE06": {"s": 0.012, "p": 0.015}, "isotropic_a_MHz": {"HSE06": 40.7, "DD-PBE0": 40.7, "r²SCAN": 42.0, "PBEsol": 39.2}, "core's_part_of_a_in_HSE06_MHz": -0.33, "axial_b_MHz": {"HSE06": 1.35, "DD-PBE0": 1.36, "r²SCAN": 1.39, "PBEsol": 1.21}, "principal_values_in_HSE06_MHz": [43.4, 39.4, 39.2], "axis_of_b_in_HSE06": "0.42 -0.62 0.66", "quadrupole_coupling_eQVzz/h_MHz": {"HSE06": -2.15, "DD-PBE0": -2.15, "r²SCAN": -2.09, "PBEsol": -2.01}, "η_in_HSE06": 0.15}, {"nucleus": "¹⁴N", "count": 2, "place_Å": "-0.01 -4.42 -1.47", "from_the_nearest_atom_with_the_most_spin_Å": 1.75, "neighbours": "3 Si at 1.71 to 1.75 Å", "spin_on_each_atom": {"HSE06": 0.039, "DD-PBE0": 0.039, "r²SCAN": 0.038, "PBEsol": 0.036}, "spin_in_its_sphere_in_HSE06": {"s": 0.003, "p": 0.009}, "isotropic_a_MHz": {"HSE06": 11.3, "DD-PBE0": 11.3, "r²SCAN": 12.5, "PBEsol": 9.65}, "core's_part_of_a_in_HSE06_MHz": -0.62, "axial_b_MHz": {"HSE06": 1.18, "DD-PBE0": 1.19, "r²SCAN": 1.23, "PBEsol": 0.99}, "principal_values_in_HSE06_MHz": [13.6, 10.2, 10.1], "axis_of_b_in_HSE06": "-0.17 0.72 0.67", "quadrupole_coupling_eQVzz/h_MHz": {"HSE06": -2.34, "DD-PBE0": -2.35, "r²SCAN": -2.31, "PBEsol": -2.16}, "η_in_HSE06": 0.1}, {"nucleus": "²⁹Si", "count": 1, "place_Å": "5.44 -1.49 0.01", "from_the_nearest_atom_with_the_most_spin_Å": 5.58, "neighbours": "4 N at 1.71 to 1.74 Å", "spin_on_each_atom": {"HSE06": 0.003, "DD-PBE0": 0.003, "r²SCAN": 0.004, "PBEsol": 0.004}, "spin_in_its_sphere_in_HSE06": {"s": 0.001, "p": 0.001}, "isotropic_a_MHz": {"HSE06": -11.2, "DD-PBE0": -11.1, "r²SCAN": -13.0, "PBEsol": -15.8}, "axial_b_MHz": {"HSE06": -0.6, "DD-PBE0": -0.6, "r²SCAN": -0.65, "PBEsol": -0.68}, "principal_values_in_HSE06_MHz": [-12.4, -10.6, -10.6], "axis_of_b_in_HSE06": "0.68 0.73 0.00"}], "agreement_between_methods": {"about": "Each is against HSE06. The overlap is 1 − Σ|s − s′|/Σ(|s| + |s′|) over all atoms, and is 1 where their spins are the same. The counts and the mean are over the shells above that have a principal value of 5 MHz or more in HSE06, and the mean is of the changes' sizes, in the principal value whose axis lies nearest to that of HSE06's largest. DD-PBE0 has nearly HSE06's share of exact exchange in this host, so their agreement is little test.", "DD-PBE0": {"overlap_of_the_atoms'_spins": 1.0, "shells_with_the_same_sign_of_a": "7 of 7", "same_strongest_shell": true, "mean_change_in_the_largest_principal_value_percent": 0}, "r²SCAN": {"overlap_of_the_atoms'_spins": 0.98, "shells_with_the_same_sign_of_a": "7 of 7", "same_strongest_shell": true, "mean_change_in_the_largest_principal_value_percent": 8}, "PBEsol": {"overlap_of_the_atoms'_spins": 0.93, "shells_with_the_same_sign_of_a": "7 of 7", "same_strongest_shell": false, "mean_change_in_the_largest_principal_value_percent": 13}}, "host_crystal": {"space_group": "P6_3/m", "primitive_cell_Å": ["0.0000 0.0000 -2.9061", "3.8027 -6.5865 0.0000", "-7.6055 0.0000 0.0000"], "supercell_matrix": [[0, 2, 1], [0, 1, -1], [-4, -1, 0]], "nearest_image_Å": 13.2}, "run_times": ["a rough start in PBEsol or PBEsol+U, an HSE06 relaxation, and the couplings in HSE06 and then in the three other methods, in VASP (170 atoms): 5,004 s on 16 vCPUs (AMD EPYC)."]}